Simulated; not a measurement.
{"formula": "Nb3Se5Cl7", "space_group": "P2_1/m", "property": "refractive index and optical absorption", "method": {"name": "r²SCAN+rVV10 by independent particles, moved to HSE06's gap, without excitons, local fields, phonons or spin–orbit coupling", "program": "dft", "known_error": "In our tests on 54 crystals with direct gaps over 1.2 eV, it missed the refractive index measured below the gap by 3% on average, while Abbe numbers were about a quarter too high, and absorption near the edge was often only half the measured."}, "notes": ["Local fields would lower the index and the absorption most for light polarised perpendicular to its chains.", "The onsets share the error of HSE06's gap. We have no test on such crystals, and in our tests on other compounds of early transition metals HSE06 was usually wider than the measured gap, mostly an edge of absorption, by 0.4 to 1.0 eV.", "Coordinates of k are in the reciprocal axes of the conventional cell.", "The remaining notes are on the crystal's structure and ground state.", "The gap in r²SCAN+rVV10 is typically 20 to 30% too narrow, by our tests."], "caution": "Some of these results are doubtful; see the notes after them.", "structure": {"cell": {"a": 7.62, "b": 12.661, "c": 8.093, "beta": 106.88}, "sites": [["Nb", "2e", 0.0958, 0.25, 0.018], ["Nb", "4f", 0.4769, 0.1096, 0.4405], ["Se", "2e", 0.0719, 0.25, 0.7322], ["Se", "4f", 0.2112, 0.5298, 0.3728], ["Se", "4f", 0.3131, 0.026, 0.6548], ["Cl", "2e", 0.2103, 0.25, 0.3713], ["Cl", "2e", 0.5547, 0.25, 0.6833], ["Cl", "2e", 0.6754, 0.25, 0.3525], ["Cl", "4f", 0.1078, 0.6171, 0.9613], ["Cl", "4f", 0.3526, 0.1169, 0.0984]], "relaxed_in": "r²SCAN+rVV10", "starting_structure": "a measured one from the Crystallography Open Database"}, "values": {"refractive_index_at_long_wavelengths": 2.46, "electronic_permittivity": 6.06, "refractive_index_at_589_nm": 2.69, "refractive_index_at_589_nm_by_polarisation": {"nearly perpendicular to the bc plane": 2.51, "at 7° from c": 2.75, "along b": 2.79}, "birefringence_at_long_wavelengths": 0.182, "birefringence_at_589_nm": 0.286, "abbe_number": null, "onset_of_direct_absorption_at_1_per_μm_eV": 2.44, "onset_above_band_gap_eV": 0.44, "onset_of_direct_absorption_at_10_per_μm_eV": 3.14, "direct_absorption_at_589_nm_per_μm": 0.015, "efficiency_of_an_ideal_solar_cell_0.5_μm_thick_by_direct_absorption_percent": 10.8}, "ground_state": {"method": "r²SCAN+rVV10", "program": "dft", "energy_above_hull_meV_per_atom": 5, "magnetic_order": "none"}, "notes_on_the_results": {"notes": ["Every transition is moved up by 0.74 eV, which makes the least direct gap 2.04 eV, as in HSE06. The band gap in HSE06 is 2.00 eV, and without phonons nothing is absorbed between the two.", "The transition across r²SCAN+rVV10's least direct gap, at the zone-boundary point k = (0.5, 0, 0), is forbidden or nearly so: its Kane energy 2|p|²/m is under 0.01 eV. The first transition at that point whose mean Kane energy is 1 eV or more lies 1.13 eV higher.", "Direct absorption that is under 1 per μm, but can still matter in a thick piece, begins at the least direct gap of 2.04 eV.", "Some polarisation reaches 1 per μm at 2.42 eV, and at 2.58 eV all of them do, a spread of 0.17 eV. The first polarisation lies along b and the last at 40° from c, 90° apart.", "Up to 9 eV, the mean ε₂, smoothed by 0.1 eV, has peaks of 6.3 at 4.0 eV and 7.4 at 5.7 eV.", "Light of 589 nm lies above the direct gap, so the index there is the real part of a complex one, which we haven't tested and which can change fast with the wavelength. The mean index rises by 0.2402 from 656 to 486 nm, for an Abbe number of 7.0, which doesn't count, since the crystal absorbs at or near those wavelengths.", "Sunlight (AM1.5G) offers 14.6 mA/cm² above the band gap of 2.00 eV, of which a film 500 nm thick on a mirror, with no reflection at its front, absorbs 7.0. With only the radiative loss of a perfect absorber with that gap, a film's efficiency would be 10.8%."]}, "run_times": {"this_property": ["HSE06 single point with band energies (30 atoms, 12 k-points, bands at 7 k-points): 76 s on 32 vCPUs (Intel Xeon).", "r²SCAN+rVV10 single point with independent-particle optics, 2 runs (30 atoms, 24 k-points): 24 s (1 k-point for the optics, 75 empty bands) and 27 min (166 empty bands, k·p interpolation between the k-points) on 16 vCPUs (AMD EPYC).", "Together these used 7.9 vCPU-hours."]}}